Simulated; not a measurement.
{"formula": "Ba2IrAuGe", "space_group": "P4/nmm", "property": "Mössbauer parameters", "of": {"nucleus": "197Au"}, "method": {"name": "r²SCAN", "program": "dft", "known_error": "Those of linear gold(I) were 11 to 38% too small, and those of square-planar gold(III) up to 1.9 mm/s off, most of all where the measured one is near zero."}, "notes": ["Spin–orbit coupling is left out, which can move the gradients at and beside Ir and Au. In our tests it moved some heavy elements' by next to nothing, and Bi's in Bi₂Se₃ by over half.", "The line was fitted to shifts from −1.47 to +2.45 mm/s, so one outside that range may be further off."], "values": {"sites": {"Au": {"isomer_shift_mm_per_s": null, "quadrupole_splitting_mm_per_s": -2.6, "Vzz_1e21_V_per_m2": -24.5, "asymmetry": 0, "Vzz_axis": "along c (towards a neighbouring Ba)"}}}, "structure": {"origin_choice": 2, "cell": {"a": 4.364, "c": 16.338}, "sites": [["Ba", "2c", 0.25, 0.25, 0.1679], ["Ba", "2c", 0.25, 0.25, 0.5927], ["Ir", "2a", 0.75, 0.25, 0], ["Au", "2c", 0.25, 0.25, 0.3794], ["Ge", "2c", 0.25, 0.25, 0.9242]], "relaxed_in": "r²SCAN", "starting_structure": "a calculated one from the Alexandria database"}, "ground_state": {"method": "r²SCAN", "program": "dft", "energy_above_hull_meV_per_atom": 64, "magnetic_order": "none"}, "notes_on_the_results": {"notes": ["The parameters are for atoms at rest. Velocities are for the γ ray of 77.3 keV. The splitting has the sign of eQVzz, for the ground level's tabulated quadrupole moment Q of +547 mb (Stone, IAEA, INDC(NDS)-0833, 2021).", "At Au the isomer shift comes out as +9.24 mm/s.", "By Löwdin's projections in the DFT code, Au's d orbitals hold 9.69 electrons, and dxy + dx²−y² − (dxz + dyz)/2 − dz² is −0.02, with z along the axis of Vzz. These counts move charge from anions to cations, so they compare only between sites with like neighbours, and to about 0.03 electron. A positive imbalance makes Vzz more positive, but uneven p orbitals, which aren't counted, often outweigh it.", "The isomer shift is against a source in Pt, from the density at the nucleus by a straight line that is fitted to the measured shifts of 12 sites. It misses those by nearly a fifth of their range, so the shift isn't given as a value."]}, "run_times": {"this_property": ["r²SCAN single point with electric field gradients (10 atoms, 1,352 k-points): 2.6 min on 4 vCPUs (Intel Xeon).", "r²SCAN single point with electric field gradients on a coarser k-mesh as a check (10 atoms, 676 k-points): 57 s on 4 vCPUs (Intel Xeon).", "r²SCAN single point (10 atoms, 363 k-points): 32 s on 4 vCPUs (AMD EPYC).", "Together these used 16 vCPU-minutes."]}}